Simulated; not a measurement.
{"formula": "CaFeSnF6", "space_group": "P4_2nm", "property": "magnetic ground state among collinear orders", "method": {"name": "r²SCAN+U (U = 2.5 eV on Fe)", "program": "dft", "known_error": "On oxides and halides with a U in our tests, it told rightly whether a magnet has a net moment or is an antiferromagnet in 158 of 184, missed measured ordered moments by 0.3 μB on average, and gave an order to 10 of 11 that really have none. Its competing phases and elements may have used one too. Put on one zero, their energies agreed within 0.13 meV per atom in nine of ten, but about one magnetic run in fifty ended in another state."}, "notes": ["The moments are spins alone, and a site's is that within a sphere whose radius is about 0.4 of its atom's shortest bond.", "A label such as F3 counts that element's sites, in the structure's order.", "The values with spin–orbit coupling rest on a further run, with no atom moved and the spins started along c. All the others leave it out.", "In our tests on five chlorides and bromides, the gap in r²SCAN with a U was up to 1.5 eV too narrow. We have tested no fluoride, whose gap may be several eV too narrow."], "caution": "Some of these results are doubtful; see the notes after them.", "structure": {"cell": {"a": 5.165, "c": 10.591}, "sites": [["Ca", "2a", 0, 0, 0], ["Fe", "2a", 0, 0, 0.3359], ["Sn", "2a", 0, 0, 0.664], ["F", "4c", 0.179, 0.179, 0.1745], ["F", "4c", 0.1874, 0.1874, 0.5014], ["F", "4c", 0.2331, 0.2331, 0.8604]], "relaxed_in": "r²SCAN+U (U = 2.5 eV on Fe)", "starting_structure": "a calculated one from the Alexandria database"}, "values": {"magnetic_order": "ferromagnetic", "kind_of_order_is_decided_in_this_method": false, "net_moment_μB_per_formula_unit": 4.0, "magnetisation_T": 0.33, "site_moments_μB": {"Fe": 3.42, "F3": 0.04}, "with_spin_orbit": {"sizes_of_spin_moments_μB": {"Fe": 3.42}, "net_spin_moment_μB_per_formula_unit": 4.0}, "without_it_on_the_same_k_points": {"sizes_of_spin_moments_μB": {"Fe": 3.42}, "net_spin_moment_μB_per_formula_unit": 4.0}, "list_of_orders": [{"order": "spins opposed in all of the Fe–Fe pairs at 5.17 Å and half at 6.43 Å", "energy_meV_per_magnetic_atom": -0.1}, {"order": "spins opposed in half of the Fe–Fe pairs at 5.17 Å and half at 6.43 Å", "energy_meV_per_magnetic_atom": -0.1}, {"order": "parallel spins", "energy_meV_per_magnetic_atom": 0}, {"order": "spins opposed in none of the Fe–Fe pairs at 5.17 Å and half at 6.43 Å", "energy_meV_per_magnetic_atom": 0.0}]}, "ground_state": {"method": "r²SCAN+U", "program": "dft", "energy_above_hull_meV_per_atom": 102}, "notes_on_the_results": {"notes": ["By their coarse meshes of k-points, the list's energies can be several meV off.", "The lowest orders that were compared lie within 1 meV per magnetic atom of each other, so in this method the crystal would order only below about 10 K, if at all, unless other pairs of spins couple more strongly.", "The magnetic order is undecided, since the lowest states are too close to rank with confidence. One of them has opposed spins and no net moment, and the values are for another.", "This is the lowest state found from eight collinear starts. The list's distances and energies, per Fe, are from rougher runs with fewer k-points, on the structure relaxed from parallel spins. The differences below zero are too small for those runs to tell, and the lowest had no final run. In the rougher runs, an opposed order at −0.1 meV per Fe has a gap in r²SCAN+U that is 0.06 eV wider than parallel spins'. The list leaves out further states, from 0.0 up.", "The electrons with a U may settle in several states, and this is the lowest that a search found in this cell."]}}